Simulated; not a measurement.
{"formula": "TiSnS3", "space_group": "Pnma", "property": "orbital make-up of the electronic states", "method": {"name": "r²SCAN+rVV10, with Löwdin's projections of the states", "program": "our DFT code", "known_error": "In our tests on 61 crystals, our DFT code and VASP agreed within 0.05 eV on a centre and 1 point on a share nine times in ten, but another choice of orbitals often changes a share by 10 to 60% of itself, and typically moves a centre by 0.1 eV, or by 0.3 for an early metal's d and 0.7 for a metal's p."}, "notes": ["Our DFT code projects the states on free atoms' orbitals, made orthogonal by Löwdin's method, and our own script averages over energy, so counts and shares are approximate.", "A shell's centre is the mean energy of the middle 80% of its filled states, over all its element's atoms, and its marks are the means around their 10% and 90% points. Its count includes its share of the bonds, so a formally empty shell has one too.", "Energies are from the valence-band top, and states are counted down to −17 eV. A shell may have gaps between its marks, so its centre is a mean and needn't be a level. Weight in a distant band can pull a mark far out, and the centre too.", "The shares of the highest filled and the lowest empty state are means over any states that are degenerate with them. Those within 0.3 eV can differ, since a flatter band nearby can outweigh that state.", "The rest of the states lies in shells that aren't named, such as most elements' outer s, or in no orbital, as between the atoms. Most metals' empty p shells aren't projected on, so their neighbours' counts and shares take in part of that weight.", "These states are calculated without spin–orbit coupling, which would split Sn 5p."], "caution": "The crystal's structure or ground state is in some doubt; see the notes after the results.", "structure": {"cell": {"a": 8.971, "b": 3.563, "c": 13.435}, "sites": [["Ti", "4c", 0.1566, 0.25, 0.0477], ["Sn", "4c", 0.0454, 0.25, 0.6714], ["S", "4c", 0.0139, 0.25, 0.8946], ["S", "4c", 0.1795, 0.25, 0.4915], ["S", "4c", 0.2581, 0.25, 0.2146]], "relaxed_in": "r²SCAN+rVV10", "starting_structure": "a calculated one from the Alexandria database"}, "values": {"filled_shells": {"Ti 3d": {"electrons_per_atom": 2.6, "centre_eV": -3.27, "lower_mark_eV": null, "upper_mark_eV": -1.3}, "Sn 5s": {"electrons_per_atom": 1.8, "centre_eV": -5.46, "lower_mark_eV": -10.0, "upper_mark_eV": -1.0}, "Sn 5p": {"electrons_per_atom": 1.7, "centre_eV": null, "lower_mark_eV": null, "upper_mark_eV": -1.3}, "S 3p": {"electrons_per_atom": 4.6, "centre_eV": -3.11, "lower_mark_eV": -5.4, "upper_mark_eV": -1.3}}, "shares_within_0.3_eV_of_the_valence_band_top_percent": {"S 3p": 61, "Sn 5s": 18, "Ti 3d": 12, "Sn 5p": 7, "the rest": 2}, "shares_within_0.3_eV_of_the_conduction_band_bottom_percent": {"Ti 3d": 79, "S 3p": 11, "Sn 5p": 4, "Sn 5s": 1, "the rest": 5}, "shares_of_the_highest_filled_state_percent": {"S 3p": 61, "Sn 5s": 18, "Ti 3d": 13, "Sn 5p": 6, "the rest": 2}, "shares_of_the_lowest_empty_state_percent": {"Ti 3d": 82, "S 3p": 10, "Sn 5p": 1, "the rest": 6}}, "ground_state": {"method": "r²SCAN+rVV10", "program": "our DFT code", "energy_above_hull_meV_per_atom": 0, "magnetic_order": "none"}, "notes_on_the_results": {"notes": ["Part of Sn 5p lies far down, among the s bands, which pull its lower mark down to −13.2 eV, and can pull its centre too, which comes out at −4.81 eV, so neither is given as a value.", "Part of Ti 3d lies far down, among the s bands, which pull its lower mark down to −8.2 eV, so that isn't given as a value.", "The remaining notes are on the crystal's structure and ground state.", "In r²SCAN+rVV10, a gap as narrow as this crystal's is often half the real one, or less."]}, "run_times": {"this_property": ["Our DFT code, r²SCAN+rVV10 single point with density of states (20 atoms, 96 k-points, 560-point k-mesh for the density of states): 40 s on 16 vCPUs (AMD EPYC)."]}}